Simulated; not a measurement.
{"material": "Ti₂N on Si(110)", "family": "metallic compounds on silicon and germanium", "design": {"semiconductor": "Si", "face": "(110)", "contact": "Ti2N"}, "name": "Ti₂N on Si(110)", "semiconductor": "Si", "semiconductor_face": "(110)", "contact": "Ti2N", "contact_structure": "relaxed from COD 1100031", "contact_space_group": "P4_2/mnm", "spin": "none, so any magnetic order is left out", "terminating_element": null, "segregated_element": null, "method": "Periodic cells of alternating semiconductor and contact, each with two interfaces and its own orientation of the contact, which takes the strain. The learned potential PET-MAD chose each cell's endings and arrangement. Our DFT code then relaxed all but the semiconductor's middle in r²SCAN (PAW, 480 eV). A barrier joins r²SCAN's Fermi level to the bulk's HSE06 band edges through the electrostatic potential in that middle, with spin–orbit coupling in the valence edge. It and the interface energy are means of the cell's two interfaces. The interface energy is against the bulk semiconductor and the strained contact, whose strain energy is the learned potential's, at the chemical potentials given, which are in the middle of any range that is left free, and against the pure element for any added atoms. That with no reservoir has each cell at the potentials that favour it least, of those that the two crystals allow. A relaxation has settled once its forces are under 0.12 eV/Å and the next step promises under 0.03 eV, or once they are under 0.35 eV/Å and two steps have gained under 0.03 eV.", "check_against_measurements": {"summary": "This method failed its comparison with measurements on such contacts. Against published barriers of 12 compound contacts on Si and Ge, half of them sputtered nitrides and most with one reading, it was 0.30 eV off (root mean square). The difference between two contacts was 0.36 eV off, which is worse than the 0.26 eV of predicting none, and had the right sign in only 7 of 18 pairs that differ by 0.2 eV or more. Three of the nitrides, including the worst miss, had an amorphous layer at the interface, which the calculation lacks, but it fails without them too. SiGe and interface energies are unchecked. So these values are this method's, and aren't known to be a real contact's.", "properties": {}}, "notes": ["every interface is clean and at 0 K; the search lets the outer 3 to 4 Å of each crystal mix, which for a reactive metal can take up most or all of the contact, as that may be only 11 Å thick", "the search is short and can miss the lowest arrangement, and the barriers have no image lowering or band bending", "the k-mesh is shifted to leave out the zone's centre, so states at a band's very edge aren't sampled; a negative barrier means that the Fermi level lies in the band, and its size is rough", "VASP supplied the band edges' small steps from the k-mesh to the true extrema, and the spin–orbit shift"], "caution": "Some of these results are doubtful; see the notes after them.", "electron_barrier_eV": 0.48, "hole_barrier_eV": 0.64, "hse06_band_gap_eV": 1.12, "interface_energy_J_per_m2": 1.08, "interface_energy_with_no_reservoir_J_per_m2": 1.87, "values_are": "means over the cells", "cells_without_a_result": 0, "barrier_standard_error_eV": 0.07, "barrier_standard_error_is": "from the 0.14 eV by which such a contact's cells usually scatter", "chemical_potentials_against_the_elements_eV": {"Si": 0.0, "Ti": -1.1, "N": -2.2}, "cells": [{"contact_face": "(110)", "contact_strains_percent": [3.9, -4.5], "area_angstrom2": 62.8, "formula": "N19Si77Ti42", "electron_barrier_eV": 0.36, "hole_barrier_eV": 0.76, "interface_energy_J_per_m2": 0.73, "rough_electron_barriers_at_the_semiconductors_upper_and_lower_faces_from_the_field_in_its_middle_eV": [0.43, 0.29], "k_mesh": [4, 4, 1], "largest_force_eV_per_angstrom": 0.093, "relaxation_settled": true, "thickest_mixed_layer_angstrom": 0.0, "contact_atoms": 61, "contact_atoms_over_3.6_angstrom_from_the_semiconductors": 25, "structure_from_the_learned_potential": {"lattice_angstrom": [[3.846, 5.44, 0.0], [-7.693, 5.44, 0.0], [-3.96, 0.167, 35.972]], "species": ["N", "N", "Ti", "N", "Ti", "N", "Ti", "Ti", "N", "N", "Ti", "Ti", "Ti", "Ti", "Ti", "Ti", "Ti", "Ti", "Si", "Si", "Si", "Si", "Si", "Si", "Si", "Si", "Si", "Si", "Si", "Si", "Si", "Si", "Si", "Si", "Si", "Si", "Si", "Si", "Si", "Si", "Si", "Si", "Si", "Si", "Si", "Si", "Si", "Si", "Si", "Si", "Si", "Si", "Si", "Si", "Si", "Si", "Si", "Si", "Si", "Si", "Si", "Si", "Si", "Si", "Si", "Si", "Si", "Si", "Si", "Si", "Si", "Si", "Si", "Si", "Si", "Si", "Si", "Si", "Si", "Si", "Si", "Si", "Si", "Si", "Si", "Si", "Si", "Si", "Si", "Si", "Si", "Si", "Si", "Si", "Si", "Ti", "Ti", "Ti", "N", "Ti", "Ti", "Ti", "Ti", "N", "Ti", "Ti", "N", "Ti", "Ti", "N", "N", "N", "N", "Ti", "Ti", "Ti", "Ti", "Ti", "Ti", "Ti", "N", "N", "N", "Ti", "Ti", "Ti", "N", "N", "N", "Ti", "Ti", "Ti", "Ti", "Ti", "Ti", "Ti", "Ti", "Ti"], "cartesian_positions_angstrom": [[-3.501, 10.642, -14.687], [1.62, 7.045, -14.687], [-4.651, 9.034, -14.628], [-0.944, 8.845, -14.637], [-1.078, 3.216, -14.628], [0.982, 3.405, -14.589], [0.476, 5.411, -14.592], [-6.206, 6.84, -14.596], [-4.148, 7.029, -14.519], [-1.582, 5.221, -14.515], [-2.093, 7.23, -14.513], [-3.64, 5.023, -14.518], [2.904, 6.124, -13.312], [-2.252, 9.772, -13.209], [0.366, 7.92, -13.207], [0.986, 3.408, -12.538], [-1.513, 5.151, -12.43], [-4.217, 7.104, -12.431], [-6.607, 6.45, -11.901], [0.877, 5.806, -11.899], [-3.932, 4.544, -11.783], [-1.794, 7.714, -11.782], [-1.374, 2.649, -11.603], [-4.347, 9.607, -11.598], [-5.802, 6.653, -9.645], [0.051, 5.599, -9.648], [-3.813, 5.411, -9.617], [-1.937, 6.845, -9.617], [-1.812, 1.491, -9.532], [-3.938, 10.761, -9.526], [1.894, 2.683, -7.763], [0.043, 4.124, -7.767], [-1.915, 8.174, -7.673], [-3.841, 4.077, -7.675], [-1.888, 2.796, -7.631], [-3.868, 9.451, -7.629], [-1.907, 6.787, -5.77], [-5.791, 6.795, -5.793], [-1.906, 1.376, -5.756], [-3.853, 5.456, -5.769], [-0.012, -0.011, -5.754], [0.029, 5.446, -5.793], [-3.846, 4.08, -3.846], [-3.846, 9.519, -3.846], [0.0, 4.08, -3.846], [-1.923, 8.159, -3.846], [1.923, 2.72, -3.846], [-1.923, 2.72, -3.846], [-1.923, 6.8, -1.923], [-5.77, 6.8, -1.923], [-1.923, 1.36, -1.923], [-3.846, 5.44, -1.923], [0.0, 0.0, -1.923], [0.0, 5.44, -1.923], [-3.846, 4.08, 0.0], [-3.846, 9.519, 0.0], [0.0, 4.08, 0.0], [-1.923, 8.159, 0.0], [1.923, 2.72, 0.0], [-1.923, 2.72, 0.0], [-1.923, 6.8, 1.923], [-5.77, 6.8, 1.923], [-1.923, 1.36, 1.923], [-3.846, 5.44, 1.923], [0.0, 0.0, 1.923], [0.0, 5.44, 1.923], [-3.846, 4.08, 3.846], [-3.846, 9.519, 3.846], [0.0, 4.08, 3.846], [-1.923, 8.159, 3.846], [1.923, 2.72, 3.846], [-1.923, 2.72, 3.846], [-1.92, 6.808, 5.78], [-5.762, 6.8, 5.776], [-1.944, 1.358, 5.781], [-3.84, 5.444, 5.784], [-0.007, 0.018, 5.754], [-0.012, 5.426, 5.765], [-3.837, 9.5, 7.637], [-0.034, 4.027, 7.663], [-1.902, 8.19, 7.696], [-5.754, 8.166, 7.702], [-1.979, 2.718, 7.714], [-3.85, 4.134, 7.746], [-7.687, 5.458, 9.508], [-0.114, 5.399, 9.55], [1.877, 6.69, 9.561], [-5.711, 6.742, 9.587], [-1.914, 6.928, 9.664], [-3.74, 5.343, 9.79], [-0.55, 4.153, 11.512], [-1.534, 8.517, 11.524], [-5.756, 7.953, 11.608], [-3.726, 10.006, 11.629], [0.965, 6.889, 11.736], [-0.439, 1.693, 12.196], [-2.941, 3.973, 12.26], [-5.186, 5.609, 12.28], [-3.24, 5.939, 12.579], [-1.219, 6.275, 12.951], [1.567, 4.584, 12.958], [-3.6, 7.918, 13.038], [-3.698, 10.645, 14.279], [-0.4, 1.784, 14.288], [1.378, 7.075, 14.319], [-1.166, 8.859, 14.358], [-2.95, 3.632, 14.35], [-6.041, 7.444, 14.366], [-0.868, 3.808, 14.366], [-5.498, 5.426, 14.354], [0.248, 5.442, 14.405], [-4.865, 9.044, 14.419], [-2.276, 7.264, 14.559], [-3.446, 5.618, 14.588], [-3.609, 8.197, 15.859], [1.541, 4.515, 15.82], [-0.977, 6.33, 15.844], [-5.562, 5.38, 16.445], [-0.411, 1.76, 16.398], [-2.976, 3.559, 16.442], [-3.613, 8.113, 17.89], [1.514, 4.482, 17.87], [-1.049, 6.299, 17.87], [-1.55, 8.319, 17.912], [-4.121, 10.132, 17.899], [1.027, 6.492, 17.886], [-4.264, 4.488, 17.892], [-6.829, 6.304, 17.886], [-1.676, 2.661, 17.874], [-3.119, 6.1, 17.862], [-5.681, 7.915, 17.859], [-0.543, 4.28, 17.855], [-5.543, 5.404, 19.355], [-0.404, 1.767, 19.346], [-2.969, 3.581, 19.322], [-3.638, 8.114, 19.928], [1.521, 4.466, 19.922], [-1.054, 6.288, 19.895]]}, "structure_relaxed_in_r2scan": {"lattice_angstrom": [[3.846, 5.44, 0.0], [-7.693, 5.44, 0.0], [-3.957, 0.159, 35.976]], "species": ["N", "N", "Ti", "N", "Ti", "N", "Ti", "Ti", "N", "N", "Ti", "Ti", "Ti", "Ti", "Ti", "Ti", "Ti", "Ti", "Si", "Si", "Si", "Si", "Si", "Si", "Si", "Si", "Si", "Si", "Si", "Si", "Si", "Si", "Si", "Si", "Si", "Si", "Si", "Si", "Si", "Si", "Si", "Si", "Si", "Si", "Si", "Si", "Si", "Si", "Si", "Si", "Si", "Si", "Si", "Si", "Si", "Si", "Si", "Si", "Si", "Si", "Si", "Si", "Si", "Si", "Si", "Si", "Si", "Si", "Si", "Si", "Si", "Si", "Si", "Si", "Si", "Si", "Si", "Si", "Si", "Si", "Si", "Si", "Si", "Si", "Si", "Si", "Si", "Si", "Si", "Si", "Si", "Si", "Si", "Si", "Si", "Ti", "Ti", "Ti", "N", "Ti", "Ti", "Ti", "Ti", "N", "Ti", "Ti", "N", "Ti", "Ti", "N", "N", "N", "N", "Ti", "Ti", "Ti", "Ti", "Ti", "Ti", "Ti", "N", "N", "N", "Ti", "Ti", "Ti", "N", "N", "N", "Ti", "Ti", "Ti", "Ti", "Ti", "Ti", "Ti", "Ti", "Ti"], "cartesian_positions_angstrom": [[-3.513, 10.652, -14.671], [1.62, 7.042, -14.674], [-4.665, 9.041, -14.572], [-0.948, 8.851, -14.648], [-1.076, 3.216, -14.584], [0.975, 3.408, -14.528], [0.468, 5.411, -14.535], [-6.208, 6.848, -14.544], [-4.152, 7.035, -14.522], [-1.59, 5.221, -14.522], [-2.084, 7.227, -14.518], [-3.654, 5.032, -14.532], [2.899, 6.128, -13.26], [-2.26, 9.742, -13.205], [0.365, 7.956, -13.204], [0.977, 3.41, -12.437], [-1.582, 5.107, -12.461], [-4.161, 7.146, -12.458], [-6.553, 6.405, -11.918], [0.809, 5.856, -11.918], [-3.997, 4.575, -11.787], [-1.744, 7.68, -11.787], [-1.42, 2.649, -11.567], [-4.319, 9.603, -11.567], [-5.803, 6.7, -9.652], [0.053, 5.543, -9.66], [-3.831, 5.422, -9.609], [-1.92, 6.824, -9.612], [-1.818, 1.48, -9.525], [-3.932, 10.766, -9.522], [1.896, 2.698, -7.749], [0.039, 4.108, -7.752], [-1.913, 8.164, -7.671], [-3.844, 4.08, -7.67], [-1.899, 2.782, -7.62], [-3.858, 9.461, -7.62], [-1.908, 6.788, -5.769], [-5.788, 6.798, -5.794], [-1.908, 1.372, -5.75], [-3.855, 5.453, -5.768], [-0.009, -0.011, -5.749], [0.024, 5.443, -5.793], [-3.846, 4.08, -3.846], [-3.846, 9.519, -3.846], [0.0, 4.08, -3.846], [-1.923, 8.159, -3.846], [1.923, 2.72, -3.846], [-1.923, 2.72, -3.846], [-1.923, 6.8, -1.923], [-5.77, 6.8, -1.923], [-1.923, 1.36, -1.923], [-3.846, 5.44, -1.923], [0.0, 0.0, -1.923], [0.0, 5.44, -1.923], [-3.846, 4.08, 0.0], [-3.846, 9.519, 0.0], [0.0, 4.08, 0.0], [-1.923, 8.159, 0.0], [1.923, 2.72, 0.0], [-1.923, 2.72, 0.0], [-1.923, 6.8, 1.923], [-5.77, 6.8, 1.923], [-1.923, 1.36, 1.923], [-3.846, 5.44, 1.923], [0.0, 0.0, 1.923], [0.0, 5.44, 1.923], [-3.846, 4.08, 3.846], [-3.846, 9.519, 3.846], [0.0, 4.08, 3.846], [-1.923, 8.159, 3.846], [1.923, 2.72, 3.846], [-1.923, 2.72, 3.846], [-1.91, 6.812, 5.767], [-5.753, 6.8, 5.778], [-1.937, 1.367, 5.789], [-3.829, 5.448, 5.779], [-0.005, 0.023, 5.757], [-0.0, 5.433, 5.743], [-3.827, 9.516, 7.646], [-0.018, 4.038, 7.62], [-1.89, 8.199, 7.671], [-5.744, 8.172, 7.701], [-1.972, 2.738, 7.719], [-3.843, 4.152, 7.74], [-7.658, 5.493, 9.522], [-0.074, 5.398, 9.505], [1.9, 6.747, 9.603], [-5.657, 6.746, 9.595], [-1.894, 6.929, 9.632], [-3.701, 5.36, 9.78], [-0.517, 4.174, 11.454], [-1.524, 8.453, 11.518], [-5.78, 7.991, 11.611], [-3.829, 9.979, 11.632], [0.948, 6.792, 11.782], [-0.472, 1.708, 12.224], [-2.937, 3.936, 12.239], [-5.199, 5.571, 12.25], [-3.253, 5.911, 12.571], [-1.252, 6.238, 12.961], [1.537, 4.569, 13.038], [-3.59, 7.899, 13.038], [-3.697, 10.633, 14.269], [-0.408, 1.772, 14.301], [1.372, 7.077, 14.344], [-1.169, 8.841, 14.36], [-2.956, 3.615, 14.361], [-6.049, 7.425, 14.35], [-0.882, 3.796, 14.396], [-5.509, 5.414, 14.348], [0.227, 5.441, 14.445], [-4.865, 9.028, 14.447], [-2.291, 7.237, 14.558], [-3.471, 5.584, 14.571], [-3.608, 8.168, 15.863], [1.539, 4.51, 15.825], [-1.003, 6.32, 15.862], [-5.574, 5.37, 16.456], [-0.414, 1.752, 16.412], [-2.982, 3.546, 16.468], [-3.621, 8.109, 17.911], [1.511, 4.476, 17.892], [-1.05, 6.292, 17.904], [-1.553, 8.314, 17.932], [-4.123, 10.129, 17.926], [1.024, 6.487, 17.921], [-4.261, 4.486, 17.907], [-6.83, 6.297, 17.899], [-1.687, 2.656, 17.902], [-3.119, 6.095, 17.884], [-5.688, 7.909, 17.885], [-0.546, 4.272, 17.886], [-5.547, 5.402, 19.378], [-0.399, 1.76, 19.373], [-2.969, 3.578, 19.367], [-3.633, 8.099, 19.96], [1.507, 4.466, 19.956], [-1.059, 6.278, 19.944]]}}, {"contact_face": "(110)", "contact_strains_percent": [4.5, -5.1], "area_angstrom2": 83.7, "formula": "N25Si103Ti58", "electron_barrier_eV": 0.61, "hole_barrier_eV": 0.51, "interface_energy_J_per_m2": 0.82, "rough_electron_barriers_at_the_semiconductors_upper_and_lower_faces_from_the_field_in_its_middle_eV": [0.72, 0.5], "depth_of_the_deepest_atom_whose_bonding_differs_from_the_bulks_angstrom": 3.7, "k_mesh": [4, 4, 1], "largest_force_eV_per_angstrom": 0.088, "relaxation_settled": true, "thickest_mixed_layer_angstrom": 2.4, "contact_atoms": 83, "contact_atoms_over_3.6_angstrom_from_the_semiconductors": 37, "structure_from_the_learned_potential": {"lattice_angstrom": [[-7.693, 0.0, 0.0], [-3.846, -10.879, 0.0], [3.762, -0.05, 36.07]], "species": ["N", "N", "N", "N", "N", "Ti", "N", "Ti", "Ti", "N", "Ti", "N", "Ti", "Ti", "Ti", "Ti", "Ti", "Ti", "Ti", "Ti", "Ti", "Ti", "Ti", "Ti", "Si", "Si", "Si", "Si", "Si", "Si", "Si", "Si", "Si", "Ti", "Si", "Si", "Si", "Ti", "Si", "Si", "Si", "Si", "Si", "Si", "Si", "Si", "Si", "Si", "Si", "Si", "Si", "Si", "Si", "Si", "Si", "Si", "Si", "Si", "Si", "Si", "Si", "Si", "Si", "Si", "Si", "Si", "Si", "Si", "Si", "Si", "Si", "Si", "Si", "Si", "Si", "Si", "Si", "Si", "Si", "Si", "Si", "Si", "Si", "Si", "Si", "Si", "Si", "Si", "Si", "Si", "Si", "Si", "Si", "Si", "Si", "Si", "Si", "Si", "Si", "Si", "Si", "Si", "Si", "Si", "Si", "Si", "Si", "Si", "Si", "Si", "Si", "Si", "Si", "Si", "Si", "Si", "Si", "Si", "Si", "Si", "Si", "Si", "Si", "Si", "Si", "Si", "Si", "Si", "Si", "Ti", "Ti", "Ti", "Ti", "N", "Ti", "Ti", "Ti", "Ti", "Ti", "Ti", "N", "Ti", "Ti", "N", "Ti", "N", "N", "N", "Ti", "N", "N", "N", "Ti", "Ti", "Ti", "Ti", "Ti", "Ti", "Ti", "Ti", "Ti", "Ti", "N", "N", "N", "N", "Ti", "Ti", "Ti", "Ti", "N", "N", "N", "N", "Ti", "Ti", "Ti", "Ti", "Ti", "Ti", "Ti", "Ti", "Ti", "Ti", "Ti", "Ti"], "cartesian_positions_angstrom": [[-9.311, -8.434, -14.64], [-7.423, -2.991, -14.617], [-4.499, -0.245, -14.634], [-2.646, -5.712, -14.675], [-5.493, -8.426, -14.608], [-6.358, -10.313, -14.424], [-3.561, -2.985, -14.616], [-8.313, -4.913, -14.574], [-5.558, -3.782, -14.844], [-0.681, -0.268, -14.56], [-6.521, -1.077, -14.708], [-6.429, -5.696, -14.669], [-1.58, -2.162, -14.444], [-3.64, -9.255, -14.795], [-4.603, -6.541, -14.9], [-7.332, -7.574, -14.442], [-9.926, -7.111, -13.249], [-3.998, -1.588, -13.172], [-8.852, -9.796, -13.159], [-3.166, -4.365, -13.165], [-7.443, -3.046, -12.543], [-5.338, -8.345, -12.5], [-6.06, -5.558, -12.62], [-0.585, -0.19, -12.422], [-8.615, -5.309, -12.167], [-6.039, -1.036, -11.824], [-5.061, -3.333, -11.638], [-2.998, -8.887, -11.647], [-3.934, -6.439, -11.458], [-2.061, -2.253, -11.688], [-7.685, -7.668, -11.813], [-6.843, -10.537, -11.64], [-5.18, -9.469, -10.162], [-9.196, -6.588, -10.056], [-1.759, -3.832, -9.858], [-7.283, -0.136, -9.745], [-7.296, -4.716, -10.32], [-6.003, -6.871, -9.81], [-5.298, -3.936, -9.394], [-9.497, -9.325, -9.536], [-7.4, -10.325, -9.22], [-3.66, -5.521, -9.272], [-6.229, -8.518, -7.87], [-1.818, -2.696, -7.755], [-3.68, -1.255, -7.695], [-7.818, -6.734, -7.771], [-5.615, -2.589, -7.567], [-7.59, -1.356, -7.746], [-9.74, -8.127, -7.584], [-4.105, -6.997, -7.573], [-9.587, -9.548, -5.733], [-5.752, -9.517, -5.778], [-5.765, -4.07, -5.751], [-1.932, -4.082, -5.821], [-7.698, -5.436, -5.801], [-3.887, -5.459, -5.773], [-3.802, 0.004, -5.726], [0.021, 0.0, -5.8], [-7.693, -6.8, -3.846], [-3.846, -6.8, -3.846], [-3.846, -1.36, -3.846], [-7.693, -1.36, -3.846], [-5.77, -2.72, -3.846], [-1.923, -2.72, -3.846], [-5.77, -8.159, -3.846], [-9.616, -8.159, -3.846], [-5.77, -4.08, -1.923], [-1.923, -4.08, -1.923], [-5.77, -9.519, -1.923], [-9.616, -9.519, -1.923], [-3.846, 0.0, -1.923], [0.0, 0.0, -1.923], [-3.846, -5.44, -1.923], [-7.693, -5.44, -1.923], [-3.846, -1.36, 0.0], [-7.693, -1.36, 0.0], [-3.846, -6.8, 0.0], [-7.693, -6.8, 0.0], [-5.77, -8.159, 0.0], [-9.616, -8.159, 0.0], [-1.923, -2.72, 0.0], [-5.77, -2.72, 0.0], [-5.77, -9.519, 1.923], [-9.616, -9.519, 1.923], [-1.923, -4.08, 1.923], [-5.77, -4.08, 1.923], [-3.846, -5.44, 1.923], [-7.693, -5.44, 1.923], [0.0, 0.0, 1.923], [-3.846, 0.0, 1.923], [-3.846, -6.8, 3.846], [-7.693, -6.8, 3.846], [-7.693, -1.36, 3.846], [-3.846, -1.36, 3.846], [-1.923, -2.72, 3.846], [-5.77, -2.72, 3.846], [-9.616, -8.159, 3.846], [-5.77, -8.159, 3.846], [-1.94, -4.085, 5.752], [-5.743, -4.092, 5.785], [-9.623, -9.483, 5.828], [-5.788, -9.551, 5.73], [0.007, 0.01, 5.739], [-3.881, -0.008, 5.797], [-7.697, -5.418, 5.764], [-3.834, -5.475, 5.798], [-7.686, -1.437, 7.58], [-5.788, -8.118, 7.567], [-1.956, -2.695, 7.644], [-7.688, -6.791, 7.674], [-3.866, -6.805, 7.764], [-5.769, -2.751, 7.74], [-3.86, -1.342, 7.761], [-9.581, -8.157, 7.821], [-11.506, -10.77, 9.262], [-2.015, -4.214, 9.399], [-5.683, -9.416, 9.463], [-7.793, -5.498, 9.622], [-3.959, -5.472, 9.738], [-5.911, -4.012, 9.742], [-3.679, -0.028, 9.773], [-9.591, -9.533, 9.816], [-4.719, -8.211, 11.242], [-7.483, -0.091, 11.561], [-6.517, -2.347, 11.568], [-8.566, -6.621, 11.6], [-2.853, -1.483, 11.66], [-2.002, -3.75, 11.662], [-7.713, -8.857, 11.768], [-5.0, -0.361, 12.242], [-3.588, -6.12, 12.299], [-10.205, -8.74, 12.329], [-4.526, -3.494, 12.376], [-5.383, -5.274, 12.652], [-7.283, -4.545, 12.976], [-5.61, -10.041, 13.001], [-6.268, -7.149, 13.062], [-0.769, -1.891, 13.076], [-9.016, -6.771, 14.193], [-2.289, -4.067, 14.223], [-5.086, -0.482, 14.381], [-3.263, -1.345, 14.273], [-10.794, -10.579, 14.59], [-3.159, -5.956, 14.418], [-8.059, -9.445, 14.285], [-4.141, -3.236, 14.419], [-9.924, -8.665, 14.42], [-6.036, -8.65, 14.466], [-5.989, -2.374, 14.619], [-7.982, -3.26, 14.461], [-1.282, -0.51, 14.471], [-7.086, -5.954, 14.519], [-4.047, -7.851, 14.75], [-5.012, -5.138, 14.694], [-7.651, -4.627, 15.889], [-0.902, -1.916, 15.89], [-6.689, -7.362, 15.896], [-5.705, -10.073, 15.883], [-3.749, -3.082, 16.516], [-4.712, -0.361, 16.513], [-2.758, -5.8, 16.517], [-9.513, -8.522, 16.512], [-0.515, -1.765, 17.955], [-5.329, -9.928, 17.951], [-7.248, -4.488, 17.95], [-6.291, -7.21, 17.949], [-2.356, -0.941, 18.215], [-7.171, -9.109, 18.218], [-1.394, -3.661, 18.217], [-8.128, -6.385, 18.21], [-4.363, -1.759, 17.946], [-9.178, -9.934, 17.941], [-3.399, -4.482, 17.935], [-2.435, -7.215, 17.936], [-6.369, -2.592, 17.684], [-11.186, -10.752, 17.667], [-5.404, -5.312, 17.714], [-4.447, -8.03, 17.685], [-4.01, -3.158, 19.367], [-4.977, -0.447, 19.385], [-3.041, -5.894, 19.343], [-9.795, -8.623, 19.365], [-0.14, -1.618, 20.026], [-4.943, -9.788, 20.021], [-6.895, -4.335, 20.009], [-5.912, -7.084, 19.999]]}, "structure_relaxed_in_r2scan": {"lattice_angstrom": [[-7.693, 0.0, 0.0], [-3.846, -10.879, 0.0], [3.387, -0.191, 36.129]], "species": ["N", "N", "N", "N", "N", "Ti", "N", "Ti", "Ti", "N", "Ti", "N", "Ti", "Ti", "Ti", "Ti", "Ti", "Ti", "Ti", "Ti", "Ti", "Ti", "Ti", "Ti", "Si", "Si", "Si", "Si", "Si", "Si", "Si", "Si", "Si", "Ti", "Si", "Si", "Si", "Ti", "Si", "Si", "Si", "Si", "Si", "Si", "Si", "Si", "Si", "Si", "Si", "Si", "Si", "Si", "Si", "Si", "Si", "Si", "Si", "Si", "Si", "Si", "Si", "Si", "Si", "Si", "Si", "Si", "Si", "Si", "Si", "Si", "Si", "Si", "Si", "Si", "Si", "Si", "Si", "Si", "Si", "Si", "Si", "Si", "Si", "Si", "Si", "Si", "Si", "Si", "Si", "Si", "Si", "Si", "Si", "Si", "Si", "Si", "Si", "Si", "Si", "Si", "Si", "Si", "Si", "Si", "Si", "Si", "Si", "Si", "Si", "Si", "Si", "Si", "Si", "Si", "Si", "Si", "Si", "Si", "Si", "Si", "Si", "Si", "Si", "Si", "Si", "Si", "Si", "Si", "Si", "Ti", "Ti", "Ti", "Ti", "N", "Ti", "Ti", "Ti", "Ti", "Ti", "Ti", "N", "Ti", "Ti", "N", "Ti", "N", "N", "N", "Ti", "N", "N", "N", "Ti", "Ti", "Ti", "Ti", "Ti", "Ti", "Ti", "Ti", "Ti", "Ti", "N", "N", "N", "N", "Ti", "Ti", "Ti", "Ti", "N", "N", "N", "N", "Ti", "Ti", "Ti", "Ti", "Ti", "Ti", "Ti", "Ti", "Ti", "Ti", "Ti", "Ti"], "cartesian_positions_angstrom": [[-9.254, -8.363, -14.705], [-7.335, -2.914, -14.687], [-4.412, -0.17, -14.7], [-2.58, -5.638, -14.727], [-5.399, -8.339, -14.695], [-6.258, -10.241, -14.624], [-3.475, -2.9, -14.67], [-8.223, -4.833, -14.698], [-5.478, -3.717, -14.791], [-0.569, -0.19, -14.64], [-6.436, -1.014, -14.691], [-6.353, -5.618, -14.715], [-1.486, -2.077, -14.607], [-3.572, -9.176, -14.726], [-4.528, -6.449, -14.83], [-7.253, -7.509, -14.592], [-9.821, -7.023, -13.294], [-3.896, -1.502, -13.229], [-8.739, -9.716, -13.227], [-3.112, -4.304, -13.22], [-7.38, -2.987, -12.644], [-5.323, -8.282, -12.605], [-6.065, -5.515, -12.672], [-0.572, -0.147, -12.513], [-8.58, -5.173, -12.235], [-5.99, -0.973, -11.904], [-5.028, -3.268, -11.677], [-2.924, -8.783, -11.671], [-3.914, -6.324, -11.541], [-2.009, -2.213, -11.673], [-7.657, -7.682, -11.837], [-6.812, -10.457, -11.614], [-5.058, -9.399, -10.285], [-9.159, -6.514, -10.123], [-1.726, -3.766, -9.843], [-7.273, -0.142, -9.793], [-7.285, -4.654, -10.331], [-5.964, -6.856, -9.824], [-5.25, -3.902, -9.429], [-9.508, -9.315, -9.551], [-7.404, -10.292, -9.172], [-3.617, -5.481, -9.307], [-6.273, -8.548, -7.878], [-1.86, -2.695, -7.718], [-3.725, -1.254, -7.69], [-7.824, -6.747, -7.791], [-5.651, -2.603, -7.573], [-7.619, -1.352, -7.763], [-9.747, -8.13, -7.582], [-4.09, -6.974, -7.621], [-9.601, -9.545, -5.73], [-5.756, -9.512, -5.779], [-5.769, -4.074, -5.752], [-1.934, -4.097, -5.804], [-7.692, -5.448, -5.817], [-3.888, -5.465, -5.782], [-3.808, 0.009, -5.724], [0.015, -0.006, -5.807], [-7.693, -6.8, -3.846], [-3.846, -6.8, -3.846], [-3.846, -1.36, -3.846], [-7.693, -1.36, -3.846], [-5.77, -2.72, -3.846], [-1.923, -2.72, -3.846], [-5.77, -8.159, -3.846], [-9.616, -8.159, -3.846], [-5.77, -4.08, -1.923], [-1.923, -4.08, -1.923], [-5.77, -9.519, -1.923], [-9.616, -9.519, -1.923], [-3.846, 0.0, -1.923], [0.0, 0.0, -1.923], [-3.846, -5.44, -1.923], [-7.693, -5.44, -1.923], [-3.846, -1.36, 0.0], [-7.693, -1.36, 0.0], [-3.846, -6.8, 0.0], [-7.693, -6.8, 0.0], [-5.77, -8.159, 0.0], [-9.616, -8.159, 0.0], [-1.923, -2.72, 0.0], [-5.77, -2.72, 0.0], [-5.77, -9.519, 1.923], [-9.616, -9.519, 1.923], [-1.923, -4.08, 1.923], [-5.77, -4.08, 1.923], [-3.846, -5.44, 1.923], [-7.693, -5.44, 1.923], [0.0, 0.0, 1.923], [-3.846, 0.0, 1.923], [-3.846, -6.8, 3.846], [-7.693, -6.8, 3.846], [-7.693, -1.36, 3.846], [-3.846, -1.36, 3.846], [-1.923, -2.72, 3.846], [-5.77, -2.72, 3.846], [-9.616, -8.159, 3.846], [-5.77, -8.159, 3.846], [-1.941, -4.081, 5.747], [-5.74, -4.097, 5.788], [-9.621, -9.475, 5.843], [-5.782, -9.551, 5.717], [0.012, 0.012, 5.739], [-3.878, -0.003, 5.797], [-7.699, -5.416, 5.768], [-3.824, -5.474, 5.795], [-7.685, -1.448, 7.566], [-5.773, -8.099, 7.525], [-1.953, -2.703, 7.639], [-7.675, -6.784, 7.68], [-3.857, -6.783, 7.774], [-5.759, -2.746, 7.732], [-3.849, -1.34, 7.756], [-9.569, -8.153, 7.855], [-11.507, -10.783, 9.246], [-2.005, -4.197, 9.42], [-5.643, -9.388, 9.403], [-7.776, -5.476, 9.628], [-3.975, -5.436, 9.753], [-5.902, -3.971, 9.755], [-3.626, -0.018, 9.745], [-9.563, -9.602, 9.82], [-4.691, -8.139, 11.165], [-7.45, -0.049, 11.539], [-6.47, -2.262, 11.574], [-8.55, -6.591, 11.629], [-2.821, -1.394, 11.688], [-1.999, -3.619, 11.673], [-7.699, -8.81, 11.907], [-4.954, -0.244, 12.285], [-3.597, -6.114, 12.312], [-10.203, -8.688, 12.377], [-4.489, -3.471, 12.385], [-5.388, -5.212, 12.625], [-7.273, -4.505, 12.987], [-5.578, -9.975, 13.011], [-6.253, -7.092, 13.059], [-0.743, -1.82, 13.124], [-8.983, -6.714, 14.267], [-2.262, -3.992, 14.291], [-5.056, -0.422, 14.384], [-3.227, -1.282, 14.374], [-10.758, -10.508, 14.513], [-3.136, -5.896, 14.412], [-8.032, -9.386, 14.425], [-4.141, -3.185, 14.406], [-9.908, -8.605, 14.436], [-5.992, -8.582, 14.482], [-5.948, -2.307, 14.542], [-7.944, -3.197, 14.477], [-1.241, -0.436, 14.485], [-7.041, -5.891, 14.515], [-4.013, -7.78, 14.674], [-4.983, -5.08, 14.658], [-7.58, -4.554, 15.874], [-0.808, -1.832, 15.886], [-6.612, -7.27, 15.882], [-5.623, -9.99, 15.87], [-3.906, -3.082, 16.513], [-4.904, -0.384, 16.508], [-2.903, -5.786, 16.514], [-9.677, -8.53, 16.525], [-0.632, -1.759, 17.965], [-5.446, -9.921, 17.955], [-7.361, -4.481, 17.963], [-6.408, -7.205, 17.952], [-2.487, -0.938, 18.049], [-7.3, -9.108, 18.059], [-1.516, -3.658, 18.072], [-8.258, -6.377, 18.07], [-4.48, -1.756, 17.944], [-9.295, -9.932, 17.944], [-3.515, -4.472, 17.936], [-2.558, -7.203, 17.938], [-6.478, -2.59, 17.858], [-11.296, -10.742, 17.851], [-5.523, -5.304, 17.847], [-4.56, -8.028, 17.847], [-4.066, -3.137, 19.37], [-5.024, -0.428, 19.38], [-3.114, -5.868, 19.345], [-9.847, -8.598, 19.364], [-0.489, -1.709, 20.048], [-5.302, -9.869, 20.051], [-7.231, -4.414, 20.043], [-6.27, -7.158, 20.022]]}}, {"contact_face": "(111)", "contact_strains_percent": [2.1, -4.5], "area_angstrom2": 62.8, "formula": "N23Si84Ti51", "electron_barrier_eV": 0.44, "hole_barrier_eV": 0.67, "interface_energy_J_per_m2": 1.16, "k_mesh": [4, 4, 1], "largest_force_eV_per_angstrom": 0.049, "relaxation_settled": true, "thickest_mixed_layer_angstrom": 0.4, "contact_atoms": 74, "contact_atoms_over_3.6_angstrom_from_the_semiconductors": 46, "structure_from_the_learned_potential": {"lattice_angstrom": [[3.846, 5.44, 0.0], [-7.693, 5.44, 0.0], [1.875, -1.328, 40.964]], "species": ["Ti", "Ti", "N", "N", "Ti", "Ti", "Ti", "N", "N", "N", "Ti", "Ti", "Ti", "Ti", "Ti", "Si", "Si", "Ti", "Si", "Si", "Si", "Si", "Si", "Si", "Si", "Si", "Si", "Si", "Si", "Si", "Si", "Si", "Si", "Si", "Si", "Si", "Si", "Si", "Si", "Si", "Si", "Si", "Si", "Si", "Si", "Si", "Si", "Si", "Si", "Si", "Si", "Si", "Si", "Si", "Si", "Si", "Si", "Si", "Si", "Si", "Si", "Si", "Si", "Si", "Si", "Si", "Si", "Si", "Si", "Si", "Si", "Si", "Si", "Si", "Si", "Si", "Si", "Si", "Si", "Si", "Si", "Si", "Si", "Si", "Si", "Si", "Si", "Si", "Si", "Si", "Si", "Si", "Si", "Si", "Si", "Ti", "Si", "Ti", "Si", "Si", "Si", "Si", "Ti", "Ti", "Ti", "Ti", "Ti", "N", "N", "Ti", "Ti", "Ti", "N", "N", "Ti", "Ti", "Ti", "Ti", "N", "N", "Ti", "Ti", "Ti", "Ti", "N", "N", "Ti", "Ti", "Ti", "Ti", "Ti", "Ti", "N", "N", "Ti", "Ti", "N", "N", "Ti", "Ti", "Ti", "Ti", "Ti", "Ti", "N", "N", "Ti", "Ti", "N", "N", "Ti", "Ti", "Ti", "Ti", "Ti", "Ti", "N", "N"], "cartesian_positions_angstrom": [[-0.22, 1.121, -15.87], [-2.103, 6.571, -15.843], [-3.173, 3.141, -14.859], [-5.096, 8.669, -14.8], [-0.417, 5.124, -14.045], [-6.349, 5.009, -13.94], [-3.444, 4.978, -13.941], [-0.241, 1.029, -13.85], [-4.963, 6.289, -13.694], [-2.05, 6.368, -13.73], [1.234, 2.314, -13.617], [-0.744, 7.891, -13.578], [2.416, 4.929, -13.576], [-1.635, 2.552, -13.5], [-3.648, 7.754, -13.428], [0.802, 6.543, -11.966], [0.217, 4.018, -11.866], [-1.774, 5.737, -11.711], [-3.476, 3.823, -11.616], [-3.631, 9.802, -11.5], [-5.437, 8.358, -11.383], [-1.83, 8.369, -11.283], [1.816, 6.724, -9.718], [-3.774, 5.412, -9.717], [-0.026, 5.28, -9.653], [0.035, 0.18, -9.577], [-5.66, 6.861, -9.598], [-1.878, 6.824, -9.44], [-1.983, 2.662, -7.773], [-3.83, 9.602, -7.697], [-3.81, 4.118, -7.733], [1.986, 2.74, -7.668], [-0.03, 3.97, -7.705], [-1.906, 8.236, -7.608], [-1.908, 6.797, -5.749], [-5.747, 6.811, -5.758], [-1.946, 1.349, -5.797], [-3.832, 5.447, -5.777], [0.008, 0.032, -5.754], [-0.011, 5.403, -5.802], [-3.846, 4.08, -3.846], [-3.846, 9.519, -3.846], [0.0, 4.08, -3.846], [-1.923, 8.159, -3.846], [1.923, 2.72, -3.846], [-1.923, 2.72, -3.846], [-1.923, 6.8, -1.923], [-5.77, 6.8, -1.923], [-1.923, 1.36, -1.923], [-3.846, 5.44, -1.923], [0.0, 0.0, -1.923], [0.0, 5.44, -1.923], [-3.846, 4.08, 0.0], [-3.846, 9.519, 0.0], [0.0, 4.08, 0.0], [-1.923, 8.159, 0.0], [1.923, 2.72, 0.0], [-1.923, 2.72, 0.0], [-1.923, 6.8, 1.923], [-5.77, 6.8, 1.923], [-1.923, 1.36, 1.923], [-3.846, 5.44, 1.923], [0.0, 0.0, 1.923], [0.0, 5.44, 1.923], [-3.846, 4.08, 3.846], [-3.846, 9.519, 3.846], [0.0, 4.08, 3.846], [-1.923, 8.159, 3.846], [1.923, 2.72, 3.846], [-1.923, 2.72, 3.846], [-1.928, 6.81, 5.787], [-5.772, 6.797, 5.768], [-1.927, 1.344, 5.756], [-3.847, 5.441, 5.777], [0.0, -0.01, 5.788], [-0.013, 5.442, 5.757], [-0.027, 4.064, 7.654], [1.908, 2.724, 7.683], [-1.935, 2.69, 7.677], [-1.921, 8.178, 7.723], [-3.832, 4.083, 7.707], [-3.856, 9.522, 7.736], [-5.773, 6.785, 9.582], [1.874, 6.733, 9.574], [-0.023, 5.375, 9.596], [-3.855, 5.471, 9.619], [-1.908, 6.796, 9.645], [-0.011, 0.007, 9.676], [-1.994, 2.743, 11.386], [-5.737, 8.11, 11.49], [0.0, 4.007, 11.498], [-3.839, 4.186, 11.577], [-1.929, 8.119, 11.608], [-3.878, 9.552, 11.639], [-2.558, 1.991, 13.543], [-5.645, 4.436, 13.559], [-5.45, 7.031, 13.574], [-0.153, 5.226, 13.739], [-1.93, 7.148, 13.805], [-2.844, 4.607, 13.883], [3.133, 4.66, 13.938], [-0.205, 1.653, 13.974], [-4.108, 3.002, 15.556], [1.6, 3.128, 15.56], [-1.273, 3.199, 15.582], [-3.155, 8.497, 15.598], [-4.378, 6.05, 15.717], [0.137, 4.63, 15.722], [-5.58, 4.459, 15.724], [1.53, 6.066, 15.774], [-7.134, 5.815, 15.996], [-1.519, 5.887, 16.032], [-4.556, 7.825, 16.836], [-2.578, 2.374, 16.871], [0.209, 4.432, 17.819], [-5.544, 4.39, 17.835], [-4.603, 9.588, 17.934], [-2.669, 4.139, 17.96], [-7.208, 5.712, 18.047], [-1.47, 5.736, 18.07], [-5.982, 7.278, 18.139], [-0.203, 7.273, 18.156], [-3.143, 7.035, 18.209], [-1.171, 1.599, 18.208], [-4.186, 3.592, 19.197], [1.581, 3.607, 19.178], [-7.181, 5.614, 20.125], [-1.419, 5.619, 20.142], [1.476, 5.36, 20.241], [-4.288, 5.351, 20.258], [0.059, 3.056, 20.406], [-1.865, 8.49, 20.424], [-1.15, 1.484, 20.317], [-3.079, 6.924, 20.33], [-2.814, 2.786, 20.549], [-4.736, 8.229, 20.538], [-5.807, 4.804, 21.486], [-0.042, 4.805, 21.482], [-1.118, 1.377, 22.423], [-3.042, 6.812, 22.448], [-0.16, 6.562, 22.546], [-5.915, 6.57, 22.529], [-1.549, 4.244, 22.735], [-3.477, 9.697, 22.719], [-2.78, 2.683, 22.647], [-4.691, 8.126, 22.653], [-4.435, 4.002, 22.858], [1.351, 4.012, 22.827], [0.264, 0.597, 23.761], [-1.677, 5.992, 23.803], [-2.753, 2.516, 24.74], [-4.626, 8.025, 24.773], [-1.79, 7.754, 24.829], [0.143, 2.362, 24.802], [-3.129, 5.419, 25.151], [2.633, 5.483, 25.032], [-4.401, 3.863, 24.955], [1.409, 3.903, 24.89]]}, "structure_relaxed_in_r2scan": {"lattice_angstrom": [[3.846, 5.44, 0.0], [-7.693, 5.44, 0.0], [1.818, -1.351, 40.898]], "species": ["Ti", "Ti", "N", "N", "Ti", "Ti", "Ti", "N", "N", "N", "Ti", "Ti", "Ti", "Ti", "Ti", "Si", "Si", "Ti", "Si", "Si", "Si", "Si", "Si", "Si", "Si", "Si", "Si", "Si", "Si", "Si", "Si", "Si", "Si", "Si", "Si", "Si", "Si", "Si", "Si", "Si", "Si", "Si", "Si", "Si", "Si", "Si", "Si", "Si", "Si", "Si", "Si", "Si", "Si", "Si", "Si", "Si", "Si", "Si", "Si", "Si", "Si", "Si", "Si", "Si", "Si", "Si", "Si", "Si", "Si", "Si", "Si", "Si", "Si", "Si", "Si", "Si", "Si", "Si", "Si", "Si", "Si", "Si", "Si", "Si", "Si", "Si", "Si", "Si", "Si", "Si", "Si", "Si", "Si", "Si", "Si", "Ti", "Si", "Ti", "Si", "Si", "Si", "Si", "Ti", "Ti", "Ti", "Ti", "Ti", "N", "N", "Ti", "Ti", "Ti", "N", "N", "Ti", "Ti", "Ti", "Ti", "N", "N", "Ti", "Ti", "Ti", "Ti", "N", "N", "Ti", "Ti", "Ti", "Ti", "Ti", "Ti", "N", "N", "Ti", "Ti", "N", "N", "Ti", "Ti", "Ti", "Ti", "Ti", "Ti", "N", "N", "Ti", "Ti", "N", "N", "Ti", "Ti", "Ti", "Ti", "Ti", "Ti", "N", "N"], "cartesian_positions_angstrom": [[-0.244, 1.044, -15.824], [-2.121, 6.49, -15.801], [-3.168, 3.093, -14.808], [-5.067, 8.64, -14.763], [-0.432, 5.091, -14.008], [-6.352, 4.993, -13.915], [-3.463, 4.933, -13.914], [-0.25, 0.96, -13.817], [-4.986, 6.268, -13.688], [-2.092, 6.313, -13.701], [1.205, 2.303, -13.601], [-0.75, 7.815, -13.57], [2.387, 4.873, -13.504], [-1.668, 2.482, -13.371], [-3.657, 7.682, -13.374], [0.74, 6.438, -11.988], [0.166, 3.937, -11.839], [-1.793, 5.637, -11.682], [-3.566, 3.822, -11.598], [-3.603, 9.703, -11.454], [-5.482, 8.343, -11.336], [-1.835, 8.242, -11.239], [1.816, 6.74, -9.755], [-3.784, 5.41, -9.686], [-0.024, 5.28, -9.623], [0.029, 0.172, -9.589], [-5.666, 6.852, -9.554], [-1.892, 6.78, -9.373], [-1.978, 2.65, -7.775], [-3.836, 9.602, -7.704], [-3.811, 4.104, -7.716], [1.974, 2.744, -7.644], [-0.036, 3.966, -7.691], [-1.911, 8.234, -7.584], [-1.913, 6.794, -5.739], [-5.749, 6.805, -5.75], [-1.946, 1.346, -5.799], [-3.833, 5.441, -5.772], [0.004, 0.026, -5.76], [-0.012, 5.401, -5.799], [-3.846, 4.08, -3.846], [-3.846, 9.519, -3.846], [0.0, 4.08, -3.846], [-1.923, 8.159, -3.846], [1.923, 2.72, -3.846], [-1.923, 2.72, -3.846], [-1.923, 6.8, -1.923], [-5.77, 6.8, -1.923], [-1.923, 1.36, -1.923], [-3.846, 5.44, -1.923], [0.0, 0.0, -1.923], [0.0, 5.44, -1.923], [-3.846, 4.08, 0.0], [-3.846, 9.519, 0.0], [0.0, 4.08, 0.0], [-1.923, 8.159, 0.0], [1.923, 2.72, 0.0], [-1.923, 2.72, 0.0], [-1.923, 6.8, 1.923], [-5.77, 6.8, 1.923], [-1.923, 1.36, 1.923], [-3.846, 5.44, 1.923], [0.0, 0.0, 1.923], [0.0, 5.44, 1.923], [-3.846, 4.08, 3.846], [-3.846, 9.519, 3.846], [0.0, 4.08, 3.846], [-1.923, 8.159, 3.846], [1.923, 2.72, 3.846], [-1.923, 2.72, 3.846], [-1.921, 6.816, 5.787], [-5.771, 6.804, 5.772], [-1.927, 1.347, 5.755], [-3.844, 5.448, 5.772], [0.002, -0.008, 5.787], [-0.011, 5.44, 5.756], [-0.026, 4.071, 7.66], [1.91, 2.734, 7.684], [-1.931, 2.692, 7.673], [-1.912, 8.19, 7.718], [-3.821, 4.091, 7.698], [-3.85, 9.528, 7.737], [-5.77, 6.794, 9.579], [1.878, 6.73, 9.565], [-0.017, 5.37, 9.602], [-3.842, 5.496, 9.597], [-1.886, 6.813, 9.636], [-0.003, 0.01, 9.673], [-1.984, 2.749, 11.37], [-5.734, 8.131, 11.479], [0.006, 4.016, 11.515], [-3.788, 4.237, 11.574], [-1.912, 8.135, 11.612], [-3.875, 9.577, 11.644], [-2.555, 2.051, 13.54], [-5.575, 4.421, 13.562], [-5.521, 7.013, 13.538], [-0.149, 5.279, 13.729], [-1.927, 7.205, 13.821], [-2.778, 4.667, 13.836], [3.164, 4.609, 13.948], [-0.228, 1.615, 13.929], [-4.037, 3.112, 15.529], [1.667, 3.171, 15.524], [-1.2, 3.203, 15.573], [-3.067, 8.536, 15.638], [-4.361, 6.13, 15.665], [0.178, 4.662, 15.702], [-5.532, 4.526, 15.718], [1.562, 6.104, 15.713], [-7.125, 5.838, 15.966], [-1.544, 5.898, 15.998], [-4.532, 7.862, 16.819], [-2.55, 2.393, 16.834], [0.25, 4.488, 17.781], [-5.491, 4.469, 17.808], [-4.552, 9.586, 17.956], [-2.611, 4.127, 17.98], [-7.195, 5.742, 18.025], [-1.45, 5.762, 18.042], [-6.0, 7.322, 18.077], [-0.221, 7.316, 18.079], [-3.161, 7.007, 18.184], [-1.195, 1.57, 18.184], [-4.183, 3.601, 19.166], [1.586, 3.615, 19.155], [-7.15, 5.663, 20.108], [-1.387, 5.669, 20.115], [1.516, 5.328, 20.26], [-4.252, 5.322, 20.282], [0.014, 3.085, 20.335], [-1.912, 8.522, 20.348], [-1.154, 1.486, 20.29], [-3.081, 6.922, 20.306], [-2.856, 2.728, 20.507], [-4.778, 8.174, 20.514], [-5.817, 4.786, 21.464], [-0.055, 4.788, 21.45], [-1.089, 1.407, 22.401], [-3.023, 6.834, 22.418], [-0.12, 6.494, 22.568], [-5.888, 6.501, 22.558], [-1.611, 4.249, 22.651], [-3.539, 9.695, 22.642], [-2.794, 2.65, 22.608], [-4.709, 8.091, 22.629], [-4.486, 3.913, 22.816], [1.288, 3.912, 22.79], [0.236, 0.541, 23.748], [-1.702, 5.946, 23.768], [-2.74, 2.524, 24.688], [-4.628, 8.018, 24.752], [-1.787, 7.663, 24.828], [0.138, 2.262, 24.833], [-3.21, 5.392, 25.066], [2.523, 5.458, 24.954], [-4.452, 3.809, 24.917], [1.358, 3.83, 24.852]]}}, {"contact_face": "(101)", "contact_strains_percent": [3.9, -6.0], "area_angstrom2": 83.7, "formula": "N24Si110Ti58", "electron_barrier_eV": 0.51, "hole_barrier_eV": 0.61, "interface_energy_J_per_m2": 1.62, "rough_electron_barriers_at_the_semiconductors_upper_and_lower_faces_from_the_field_in_its_middle_eV": [0.56, 0.45], "k_mesh": [6, 2, 1], "largest_force_eV_per_angstrom": 0.095, "relaxation_settled": true, "thickest_mixed_layer_angstrom": 0.5, "contact_atoms": 82, "contact_atoms_over_3.6_angstrom_from_the_semiconductors": 42, "structure_from_the_learned_potential": {"lattice_angstrom": [[0.0, 5.44, 0.0], [-15.386, 0.0, 0.0], [2.592, 0.177, 37.999]], "species": ["Ti", "Ti", "Ti", "Ti", "Ti", "Ti", "N", "N", "N", "N", "N", "N", "Ti", "Ti", "Ti", "Ti", "Ti", "Ti", "Si", "Si", "Ti", "Ti", "Ti", "Ti", "Si", "Si", "Si", "Si", "Si", "Si", "Si", "Si", "Si", "Si", "Si", "Si", "Si", "Si", "Si", "Si", "Si", "Si", "Si", "Si", "Si", "Si", "Si", "Si", "Si", "Si", "Si", "Si", "Si", "Si", "Si", "Si", "Si", "Si", "Si", "Si", "Si", "Si", "Si", "Si", "Si", "Si", "Si", "Si", "Si", "Si", "Si", "Si", "Si", "Si", "Si", "Si", "Si", "Si", "Si", "Si", "Si", "Si", "Si", "Si", "Si", "Si", "Si", "Si", "Si", "Si", "Si", "Si", "Si", "Si", "Si", "Si", "Si", "Si", "Si", "Si", "Si", "Si", "Si", "Si", "Si", "Si", "Si", "Si", "Si", "Si", "Si", "Si", "Si", "Si", "Si", "Si", "Si", "Si", "Si", "Si", "Si", "Si", "Si", "Si", "Si", "Si", "Si", "Si", "Si", "Si", "Si", "Si", "Ti", "Ti", "Ti", "Ti", "Ti", "Ti", "Ti", "Ti", "Ti", "Ti", "Ti", "Ti", "N", "N", "N", "N", "N", "N", "Ti", "Ti", "Ti", "Ti", "Ti", "Ti", "Ti", "Ti", "Ti", "Ti", "Ti", "Ti", "N", "N", "N", "N", "N", "N", "Ti", "Ti", "Ti", "Ti", "Ti", "Ti", "Ti", "Ti", "Ti", "Ti", "Ti", "Ti", "N", "N", "N", "N", "N", "N", "Ti", "Ti", "Ti", "Ti", "Ti", "Ti"], "cartesian_positions_angstrom": [[-2.239, 2.455, -16.884], [-13.412, 5.236, -16.88], [-12.546, 2.497, -16.86], [-3.12, 5.133, -16.837], [-8.288, 5.153, -16.766], [-7.401, 2.438, -16.722], [-11.676, 4.222, -16.266], [-3.949, 1.457, -16.25], [-1.409, 4.191, -16.161], [-6.546, 4.179, -16.133], [-14.223, 1.512, -16.158], [-9.117, 1.479, -16.073], [-5.647, 0.478, -15.694], [-10.917, 0.538, -15.635], [-0.597, 0.555, -15.587], [-4.792, 3.156, -15.543], [-15.059, 3.271, -15.52], [-10.028, 3.256, -15.436], [-12.747, 4.145, -14.648], [-2.976, 1.31, -14.603], [-2.097, 3.747, -14.212], [-13.33, 1.362, -14.175], [-7.111, 4.114, -14.137], [-8.665, 0.974, -14.08], [-4.345, 4.9, -13.732], [-6.272, 1.715, -13.68], [-15.123, 5.027, -13.391], [-10.94, 1.989, -13.363], [-0.354, 1.94, -13.338], [-10.939, 5.033, -13.271], [-13.416, 2.596, -11.673], [-7.877, 4.25, -11.665], [-3.826, 4.029, -11.647], [-5.874, 2.814, -11.645], [-1.742, 2.76, -11.553], [-9.59, 2.588, -11.468], [-11.507, 3.974, -11.299], [-15.233, 4.086, -11.302], [-3.852, 5.459, -9.74], [-5.817, 1.376, -9.736], [-1.918, 1.359, -9.669], [-13.413, 1.401, -9.63], [-7.709, 5.418, -9.631], [-9.606, 1.316, -9.526], [-15.334, 0.083, -9.513], [-11.534, 5.447, -9.499], [-5.756, 2.698, -7.754], [-3.859, 4.107, -7.767], [-1.937, 2.74, -7.735], [-13.453, 2.739, -7.687], [-7.666, 4.063, -7.708], [-9.603, 2.728, -7.656], [0.001, 4.09, -7.661], [-11.53, 4.078, -7.616], [-13.468, 1.364, -5.772], [-9.597, 1.353, -5.754], [-5.756, 1.367, -5.793], [-1.936, 1.374, -5.793], [-11.536, 0.02, -5.735], [-7.672, -0.006, -5.782], [-3.848, -0.008, -5.798], [-0.012, 0.012, -5.753], [-11.539, 4.08, -3.846], [-7.693, 4.08, -3.846], [-3.846, 4.08, -3.846], [0.0, 4.08, -3.846], [-9.616, 2.72, -3.846], [-5.77, 2.72, -3.846], [-1.923, 2.72, -3.846], [-13.462, 2.72, -3.846], [-9.616, 1.36, -1.923], [-5.77, 1.36, -1.923], [-1.923, 1.36, -1.923], [-13.462, 1.36, -1.923], [-7.693, 0.0, -1.923], [-3.846, 0.0, -1.923], [0.0, 0.0, -1.923], [-11.539, 0.0, -1.923], [-7.693, 4.08, 0.0], [-3.846, 4.08, 0.0], [0.0, 4.08, 0.0], [-11.539, 4.08, 0.0], [-5.77, 2.72, 0.0], [-1.923, 2.72, 0.0], [-13.462, 2.72, 0.0], [-9.616, 2.72, 0.0], [-5.77, 1.36, 1.923], [-1.923, 1.36, 1.923], [-13.462, 1.36, 1.923], [-9.616, 1.36, 1.923], [-3.846, 0.0, 1.923], [0.0, 0.0, 1.923], [-11.539, 0.0, 1.923], [-7.693, 0.0, 1.923], [-3.846, 4.08, 3.846], [0.0, 4.08, 3.846], [-11.539, 4.08, 3.846], [-7.693, 4.08, 3.846], [-1.923, 2.72, 3.846], [-13.462, 2.72, 3.846], [-9.616, 2.72, 3.846], [-5.77, 2.72, 3.846], [-1.914, 1.382, 5.829], [-13.487, 1.322, 5.782], [-9.623, 1.374, 5.756], [-5.761, 1.346, 5.731], [-0.027, -0.047, 5.804], [-11.547, -0.007, 5.768], [-7.704, 0.033, 5.745], [-3.817, 0.007, 5.773], [-5.778, 2.833, 7.528], [-11.566, 4.018, 7.654], [-9.573, 2.778, 7.645], [-3.831, 4.073, 7.683], [-0.027, 3.99, 7.729], [-7.673, 4.167, 7.682], [-13.479, 2.659, 7.727], [-1.978, 2.634, 7.867], [-5.754, 1.581, 9.433], [-9.588, 1.309, 9.458], [-11.512, 5.424, 9.502], [-15.308, 5.443, 9.557], [-4.082, 5.378, 9.605], [-7.56, 0.081, 9.631], [-13.41, 1.423, 9.763], [-1.898, 1.33, 9.935], [-15.079, 2.406, 11.364], [-4.647, 2.249, 11.423], [-5.762, 4.691, 11.429], [-9.77, 2.331, 11.484], [-0.81, 4.653, 11.572], [-11.137, 4.538, 11.616], [-13.615, 5.255, 12.019], [-3.224, 5.404, 12.095], [-8.334, 5.248, 12.143], [-7.188, 2.558, 12.154], [-2.151, 2.61, 12.217], [-12.552, 2.465, 12.218], [-10.735, 0.723, 13.551], [-5.621, 0.724, 13.534], [-0.442, 0.78, 13.544], [-4.799, 3.464, 13.613], [-15.051, 3.45, 13.655], [-9.925, 3.424, 13.66], [-14.145, 5.183, 14.114], [-3.889, 5.199, 14.128], [-9.024, 5.173, 14.126], [-6.53, 2.453, 14.133], [-11.675, 2.432, 14.14], [-1.418, 2.469, 14.165], [-12.464, 4.189, 14.772], [-7.332, 4.188, 14.809], [-2.218, 4.213, 14.811], [-8.197, 1.453, 14.816], [-3.084, 1.475, 14.833], [-13.341, 1.454, 14.823], [-10.788, 2.26, 16.042], [-0.544, 2.263, 16.052], [-5.658, 2.267, 16.044], [-9.921, 4.991, 16.035], [-15.06, 4.995, 16.037], [-4.797, 4.997, 16.045], [-11.645, 4.006, 16.69], [-1.392, 4.004, 16.713], [-6.507, 4.005, 16.718], [-14.197, 1.283, 16.708], [-3.948, 1.286, 16.725], [-9.056, 1.282, 16.708], [-12.479, 0.301, 17.369], [-2.235, 0.293, 17.391], [-7.341, 0.3, 17.395], [-13.366, 3.027, 17.356], [-3.116, 3.021, 17.389], [-8.222, 3.018, 17.375], [-10.793, 3.819, 18.575], [-0.533, 3.807, 18.588], [-5.662, 3.806, 18.619], [-9.907, 1.098, 18.596], [-15.038, 1.082, 18.592], [-4.788, 1.085, 18.634], [-11.645, 0.123, 19.241], [-1.374, 0.088, 19.269], [-6.496, 0.112, 19.299], [-14.192, 2.832, 19.242], [-3.971, 2.816, 19.311], [-9.072, 2.831, 19.262], [-12.483, 1.866, 19.921], [-2.227, 1.836, 19.886], [-7.35, 1.851, 19.987], [-13.35, 4.572, 19.935], [-3.096, 4.531, 19.96], [-8.213, 4.562, 19.896]]}, "structure_relaxed_in_r2scan": {"lattice_angstrom": [[0.0, 5.44, 0.0], [-15.386, 0.0, 0.0], [2.824, 0.153, 38.078]], "species": ["Ti", "Ti", "Ti", "Ti", "Ti", "Ti", "N", "N", "N", "N", "N", "N", "Ti", "Ti", "Ti", "Ti", "Ti", "Ti", "Si", "Si", "Ti", "Ti", "Ti", "Ti", "Si", "Si", "Si", "Si", "Si", "Si", "Si", "Si", "Si", "Si", "Si", "Si", "Si", "Si", "Si", "Si", "Si", "Si", "Si", "Si", "Si", "Si", "Si", "Si", "Si", "Si", "Si", "Si", "Si", "Si", "Si", "Si", "Si", "Si", "Si", "Si", "Si", "Si", "Si", "Si", "Si", "Si", "Si", "Si", "Si", "Si", "Si", "Si", "Si", "Si", "Si", "Si", "Si", "Si", "Si", "Si", "Si", "Si", "Si", "Si", "Si", "Si", "Si", "Si", "Si", "Si", "Si", "Si", "Si", "Si", "Si", "Si", "Si", "Si", "Si", "Si", "Si", "Si", "Si", "Si", "Si", "Si", "Si", "Si", "Si", "Si", "Si", "Si", "Si", "Si", "Si", "Si", "Si", "Si", "Si", "Si", "Si", "Si", "Si", "Si", "Si", "Si", "Si", "Si", "Si", "Si", "Si", "Si", "Ti", "Ti", "Ti", "Ti", "Ti", "Ti", "Ti", "Ti", "Ti", "Ti", "Ti", "Ti", "N", "N", "N", "N", "N", "N", "Ti", "Ti", "Ti", "Ti", "Ti", "Ti", "Ti", "Ti", "Ti", "Ti", "Ti", "Ti", "N", "N", "N", "N", "N", "N", "Ti", "Ti", "Ti", "Ti", "Ti", "Ti", "Ti", "Ti", "Ti", "Ti", "Ti", "Ti", "N", "N", "N", "N", "N", "N", "Ti", "Ti", "Ti", "Ti", "Ti", "Ti"], "cartesian_positions_angstrom": [[-2.346, 2.47, -16.934], [-13.457, 5.251, -16.932], [-12.639, 2.508, -16.906], [-3.175, 5.155, -16.904], [-8.328, 5.16, -16.82], [-7.525, 2.445, -16.818], [-11.745, 4.187, -16.299], [-4.058, 1.421, -16.265], [-1.486, 4.177, -16.205], [-6.627, 4.124, -16.144], [-14.286, 1.501, -16.177], [-9.188, 1.438, -16.141], [-5.728, 0.423, -15.641], [-10.937, 0.473, -15.64], [-0.666, 0.533, -15.608], [-4.885, 3.115, -15.521], [-15.147, 3.247, -15.551], [-10.124, 3.18, -15.453], [-12.832, 4.138, -14.696], [-3.034, 1.276, -14.658], [-2.19, 3.732, -14.285], [-13.35, 1.351, -14.224], [-7.296, 3.934, -14.216], [-8.645, 0.993, -14.157], [-4.434, 4.896, -13.698], [-6.244, 1.631, -13.583], [-15.192, 4.986, -13.411], [-10.937, 1.867, -13.349], [-0.395, 1.863, -13.365], [-10.858, 4.863, -13.342], [-13.425, 2.576, -11.713], [-7.884, 4.222, -11.665], [-3.839, 4.024, -11.631], [-5.874, 2.786, -11.604], [-1.737, 2.738, -11.559], [-9.633, 2.597, -11.454], [-11.55, 3.984, -11.311], [-15.237, 4.065, -11.296], [-3.858, 5.445, -9.719], [-5.828, 1.35, -9.701], [-1.928, 1.348, -9.665], [-13.424, 1.415, -9.642], [-7.724, 5.399, -9.63], [-9.614, 1.311, -9.524], [-15.335, 0.083, -9.517], [-11.55, 5.454, -9.51], [-5.772, 2.682, -7.734], [-3.875, 4.09, -7.76], [-1.948, 2.734, -7.739], [-13.468, 2.738, -7.693], [-7.682, 4.05, -7.704], [-9.62, 2.725, -7.657], [-0.012, 4.088, -7.665], [-11.548, 4.076, -7.628], [-13.477, 1.36, -5.776], [-9.607, 1.35, -5.755], [-5.764, 1.356, -5.781], [-1.943, 1.369, -5.795], [-11.544, 0.015, -5.742], [-7.682, -0.011, -5.783], [-3.854, -0.016, -5.797], [-0.019, 0.007, -5.755], [-11.539, 4.08, -3.846], [-7.693, 4.08, -3.846], [-3.846, 4.08, -3.846], [0.0, 4.08, -3.846], [-9.616, 2.72, -3.846], [-5.77, 2.72, -3.846], [-1.923, 2.72, -3.846], [-13.462, 2.72, -3.846], [-9.616, 1.36, -1.923], [-5.77, 1.36, -1.923], [-1.923, 1.36, -1.923], [-13.462, 1.36, -1.923], [-7.693, 0.0, -1.923], [-3.846, 0.0, -1.923], [0.0, 0.0, -1.923], [-11.539, 0.0, -1.923], [-7.693, 4.08, 0.0], [-3.846, 4.08, 0.0], [0.0, 4.08, 0.0], [-11.539, 4.08, 0.0], [-5.77, 2.72, 0.0], [-1.923, 2.72, 0.0], [-13.462, 2.72, 0.0], [-9.616, 2.72, 0.0], [-5.77, 1.36, 1.923], [-1.923, 1.36, 1.923], [-13.462, 1.36, 1.923], [-9.616, 1.36, 1.923], [-3.846, 0.0, 1.923], [0.0, 0.0, 1.923], [-11.539, 0.0, 1.923], [-7.693, 0.0, 1.923], [-3.846, 4.08, 3.846], [0.0, 4.08, 3.846], [-11.539, 4.08, 3.846], [-7.693, 4.08, 3.846], [-1.923, 2.72, 3.846], [-13.462, 2.72, 3.846], [-9.616, 2.72, 3.846], [-5.77, 2.72, 3.846], [-1.906, 1.369, 5.825], [-13.484, 1.316, 5.763], [-9.612, 1.383, 5.751], [-5.762, 1.357, 5.746], [-0.02, -0.056, 5.799], [-11.546, 0.017, 5.755], [-7.692, 0.033, 5.759], [-3.816, 0.009, 5.771], [-5.796, 2.82, 7.576], [-11.6, 4.062, 7.636], [-9.607, 2.86, 7.577], [-3.834, 4.048, 7.667], [-0.025, 3.971, 7.721], [-7.674, 4.209, 7.732], [-13.472, 2.656, 7.694], [-1.978, 2.61, 7.865], [-5.746, 1.521, 9.472], [-9.628, 1.401, 9.342], [-11.478, 5.425, 9.525], [-15.291, 5.44, 9.522], [-4.044, 5.344, 9.589], [-7.68, 0.141, 9.703], [-13.41, 1.427, 9.727], [-1.896, 1.284, 9.931], [-14.931, 2.449, 11.366], [-4.55, 2.274, 11.405], [-5.556, 4.594, 11.4], [-9.74, 2.356, 11.421], [-0.73, 4.656, 11.562], [-11.008, 4.571, 11.629], [-13.518, 5.282, 12.012], [-3.104, 5.39, 12.145], [-7.944, 5.166, 12.307], [-7.14, 2.526, 12.264], [-2.011, 2.562, 12.24], [-12.421, 2.472, 12.273], [-10.493, 0.76, 13.534], [-5.435, 0.734, 13.526], [-0.263, 0.791, 13.539], [-4.712, 3.485, 13.614], [-14.936, 3.48, 13.634], [-9.776, 3.448, 13.614], [-13.969, 5.179, 14.118], [-3.74, 5.175, 14.165], [-8.862, 5.153, 14.187], [-6.37, 2.417, 14.176], [-11.5, 2.421, 14.138], [-1.263, 2.451, 14.171], [-12.346, 4.128, 14.8], [-7.226, 4.113, 14.88], [-2.106, 4.14, 14.848], [-8.001, 1.387, 14.897], [-2.891, 1.411, 14.872], [-13.152, 1.412, 14.859], [-10.59, 2.281, 16.025], [-0.348, 2.287, 16.037], [-5.463, 2.283, 16.053], [-9.823, 5.008, 16.031], [-14.965, 5.019, 16.018], [-4.698, 5.008, 16.042], [-11.487, 3.982, 16.722], [-1.234, 3.984, 16.743], [-6.342, 3.972, 16.771], [-14.06, 1.264, 16.731], [-3.808, 1.254, 16.753], [-8.927, 1.255, 16.753], [-12.402, 0.214, 17.42], [-2.152, 0.205, 17.454], [-7.267, 0.2, 17.459], [-13.145, 2.936, 17.404], [-2.889, 2.924, 17.444], [-8.0, 2.919, 17.443], [-10.578, 3.856, 18.594], [-0.312, 3.843, 18.604], [-5.441, 3.836, 18.636], [-9.828, 1.128, 18.613], [-14.952, 1.118, 18.604], [-4.694, 1.107, 18.64], [-11.512, 0.093, 19.276], [-1.24, 0.057, 19.303], [-6.349, 0.069, 19.338], [-14.021, 2.805, 19.282], [-3.797, 2.778, 19.343], [-8.91, 2.795, 19.305], [-12.356, 1.804, 20.0], [-2.124, 1.751, 19.972], [-7.241, 1.76, 20.042], [-13.168, 4.515, 20.01], [-2.909, 4.456, 20.046], [-8.022, 4.484, 19.973]]}}], "notes_on_the_results": {"notes": ["in 1 of its 4 cells the two crystals have mixed, so the interface isn't abrupt: the barrier there is that of the mixed layer found, and not of the contact's own crystal and face, and the interface energy includes the heat of that reaction, as far as this thin cell and short search let it go", "the search could add or remove atoms at the chemical potentials given, as if from a reservoir, and the interface energy includes what that gained; had the two crystals been their only source, with pure elements left over, the same cells would give 1.87 J/m², or less if those elements reacted in turn"]}, "run_times": ["structure search with the learned potential PET-MAD, 4 runs (138 to 192 atoms): 503 to 1,683 s each on 16 vCPUs (AMD EPYC, Intel Xeon).", "r²SCAN relaxation in our DFT code, 4 runs (138 to 192 atoms): 207 to 1,074 s each on 16 vCPUs (Intel Xeon).", "r²SCAN single point in our DFT code (138 atoms): 697 s on 16 vCPUs (AMD EPYC).", "r²SCAN single point in our DFT code, 3 runs (158 to 192 atoms): 195 to 228 s each on 16 vCPUs (AMD EPYC, Intel Xeon)."]}